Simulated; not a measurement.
{"formula": "Y2NiAu", "space_group": "P2_1/m", "property": "plasma frequency and Fermi velocity", "method": {"name": "r²SCAN", "program": "The DFT code and BoltzTraP2 26.3.1", "known_error": "In our tests on 28 metals, its plasma frequencies missed the measured ones by 13% in the median and were mostly too high, most of all in the magnets Fe and FeSn, at 1.7 and 2.6 times the measured."}, "notes": ["BoltzTraP2 interpolated the bands from 6728 irreducible k-points. The sums over the Fermi surface are at 300 K, without spin–orbit coupling. The plasma frequency is Drude's, unscreened. All electrons are taken to have one mean free path λ, which isn't calculated. Correlations that make electrons heavier are left out."], "structure": {"cell": {"a": 5.583, "b": 4.435, "c": 7.609, "beta": 110.68}, "sites": [["Y", "2e", 0.2121, 0.25, 0.4332], ["Y", "2e", 0.2286, 0.25, 0.9261], ["Ni", "2e", 0.6565, 0.25, 0.2903], ["Au", "2e", 0.659, 0.25, 0.7868]], "relaxed_in": "r²SCAN", "starting_structure": "a calculated one from the Alexandria database"}, "values": {"plasma_frequency_eV": 3.91, "rms_fermi_velocity_1e5_m_per_s": 4.63, "resistivity_times_mean_free_path_1e-16_ohm_m2": 16.0, "lowest_plasma_frequency_eV": 2.97, "highest_plasma_frequency_eV": 4.5, "resistivity_times_mean_free_path_along_best_axis_1e-16_ohm_m2": 12.4, "resistivity_times_mean_free_path_along_worst_axis_1e-16_ohm_m2": 26.7}, "ground_state": {"method": "r²SCAN", "program": "dft", "energy_above_hull_meV_per_atom": 22, "magnetic_order": "none"}, "notes_on_the_results": {"notes": ["The plasma frequency is 4.50 eV along b, 4.09 at 2° from c and 2.97 at 2° from the normal to the bc plane, with a root mean square of 3.91. On their own k-mesh, these sums have 0.60 states per eV and atom at the Fermi level.", "The resistivity times λ is 12.4 × 10⁻¹⁶ Ω m² along b, 14.4 at 3° from c and 26.7 at 3° from the normal to the bc plane, with a harmonic mean of 16.0."]}, "run_times": {"this_property": ["r²SCAN single point with band energies, 13 runs (8 atoms, 280 k-points): from 9 s (bands at 126 k-points) to 35 s (bands at 1,682 k-points) on 16 vCPUs (AMD EPYC), summing to 4.4 min.", "BoltzTraP2, band interpolation and Boltzmann transport, 4 runs (8 atoms, 6 bands): from 3 s (126 irreducible k-points) to 21 s (2,392 irreducible k-points) on 4 vCPUs (AMD EPYC), summing to 33 s.", "BoltzTraP2, band interpolation and Boltzmann transport (8 atoms, 6 bands, 6,728 irreducible k-points): 2.0 min on 32 vCPUs (AMD EPYC).", "Together these used 2.3 vCPU-hours."]}}